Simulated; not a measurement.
{"formula": "Cs2Hg3S4", "space_group": "Ibam", "property": "the band gap as a Kohn–Sham gap plus an explicit derivative discontinuity", "method": {"name": "the GLLB-SC potential, starting from the crystal as relaxed in r²SCAN+rVV10", "program": "GPAW 26.7.0", "run_in": "GLLB-SC", "in_general": "Kuisma and colleagues' potential (2010) models exact exchange, and jumps when an electron is added. It runs self-consistently on the ground state's structure, in any antiferromagnetic order, without spin–orbit coupling. Against measured gaps (Tran and Blaha's list, 2017), at measured cells, ours err by 0.35 eV without bias for 29 common s–p semiconductors. They average 0.8 eV too high for 19 wide-gap insulators, and 0.9 too low for four copper(I) compounds. GPAW gives the levels and the discontinuity, and our own scripts find the band edges. Any check in JDFTx uses pseudopotentials from an atomic solver of our own, since it can't read GPAW's files."}, "structure": {"cell": {"a": 6.252, "b": 11.627, "c": 14.379}, "sites": [["Cs", "8j", 0.2407, 0.3799, 0], ["Hg", "4a", 0, 0, 0.25], ["Hg", "8g", 0, 0.3431, 0.25], ["S", "16k", 0.2215, 0.1326, 0.1414]], "relaxed_in": "r²SCAN+rVV10", "starting_structure": "a measured one from the Crystallography Open Database"}, "values": {"band_gap_in_GLLB-SC_in_eV": 3.61, "excess_of_the_least_direct_gap_over_the_band_gap_in_GLLB-SC_in_eV": 0}, "notes_on_the_results": {"notes": ["Band gap in GLLB-SC, by GPAW, on the structure that r²SCAN+rVV10 gave: 3.61 eV, direct, at Γ.", "The Kohn–Sham levels lie 2.50 eV apart, and the derivative discontinuity raises the empty ones by 1.11 eV.", "Band gap in r²SCAN+rVV10 itself, by our DFT code in the ground state: 2.26 eV, direct, at Γ."]}, "run_times": {"this_calculation": ["GPAW, GLLB-SC ground state and band-edge search (18 atoms, 24 k-points): 14 min on 16 vCPUs (Intel Xeon)."]}}